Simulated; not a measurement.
{"formula": "V3Fe4", "space_group": "R-3", "property": "magnetic ground state among collinear orders", "method": {"name": "r²SCAN", "program": "dft", "known_error": "On metals of V to Ni other than oxides and halides in our tests, it told rightly whether a magnet has a net moment or is an antiferromagnet in 82 of 96, made strong magnets' net moments 14% too large on average, and gave moments to 13 of 22 that have no magnetic order. Its competing phases and elements may have used any of our builds. Put on one zero, their energies agreed within 0.13 meV per atom in nine of ten, but about one magnetic run in fifty ended in another state."}, "notes": ["The moments are spins alone, and a site's is that within a sphere whose radius is about 0.4 of its atom's shortest bond.", "A label such as Fe1 counts that element's sites, in the structure's order.", "The polarisation is averaged over about 0.1 eV.", "Moments that are too large can reverse the polarisation's sign, as they do in iron.", "r²SCAN puts the magnetic metals Cr, Fe and Co too low in energy beside many of their compounds, so one that has been made can seem unstable, most of all where that element is among its competing phases.", "In our tests r²SCAN made most magnetic metals' net moments too large, a few by over half. A weak moment can be several times too large, and even a large one may not be real."], "caution": "Some of these results are doubtful; see the notes after them.", "values": {"magnetic_order": "ferrimagnetic", "kind_of_order_is_decided_in_this_method": true, "net_moment_μB_per_formula_unit": 4.63, "magnetisation_T": 0.62, "site_moments_μB": {"V": -1.39, "Fe1": 2.43, "Fe2": 2.83, "Fe3": 2.48}, "spin_polarisation_at_fermi_level_percent": 20, "list_of_orders": [{"order": "the ground state's order (spins opposed in all of the Fe1–V pairs at 2.52 Å, all of the Fe3–V pairs at 2.53 Å and none of the Fe1–Fe2 pairs at 2.53 Å)", "energy_meV_per_magnetic_atom": 0}, {"order": "spins opposed in all of the Fe1–V pairs at 2.52 Å, 5/6 of the Fe3–V pairs at 2.53 Å and none of the Fe1–Fe2 pairs at 2.53 Å", "energy_meV_per_magnetic_atom": 54}, {"order": "spins opposed in none of the Fe1–V pairs at 2.52 Å, all of the Fe3–V pairs at 2.53 Å and all of the Fe1–Fe2 pairs at 2.53 Å", "energy_meV_per_magnetic_atom": 69}]}, "structure": {"cell": {"a": 10.939, "c": 5.066}, "sites": [["V", "18f", 0.0463, 0.2356, 0.1707], ["Fe", "3a", 0, 0, 0], ["Fe", "3b", 0, 0, 0.5], ["Fe", "18f", 0.0478, 0.2389, 0.6677]], "relaxed_in": "r²SCAN", "starting_structure": "a calculated one from the Alexandria database"}, "ground_state": {"method": "r²SCAN", "program": "dft", "energy_above_hull_meV_per_atom": 45}, "notes_on_the_results": {"notes": ["By their coarse meshes of k-points, the list's energies can be several meV off.", "Spins are opposed in all of the Fe1–V pairs at 2.52 Å and in none of the Fe1–Fe2 pairs at 2.53 Å.", "This is the lowest state found from 80 collinear starts. The list's distances and energies, per V or Fe atom, are from rougher runs with fewer k-points, on the structure relaxed from parallel spins. Some spins of a parallel start turned over by themselves, so there is no relaxed parallel state to compare with. The list leaves out further states, from +112 up."]}}